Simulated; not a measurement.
{"step": "SiOCH(CH2N(CH3)2)(CH3)* → dmap* + Si*", "covered_by": "O*, 9 in the cell, or 7.8 a nm²", "abbreviations": {"dmap": "1-dimethylamino-2-propoxide, C5H12NO"}, "face": "NiSi(111)", "about": "Part of a network of reactions for the thermal atomic layer deposition of NiSi on itself. The slab was cut from the crystal at rev-vdW-DF2's lattice (a = 5.156, b = 3.364, c = 5.600 Å), and is 8.2 Å thick, with its lowest 57% of atoms held and Ni and Si outermost. In rev-vdW-DF2 it had the lowest surface energy, by only 1 to 3%, of 39 endings of 9 low-index faces that aren't polar, each in its smallest cell, at chemical potentials midway between those of the film's equilibria with its two neighbouring solids. In rev-vdW-DF2's tests of this slab with Cl, CO and an adatom, a finer k-mesh than the energies' moved an energy of adsorption by up to 0.01 eV (0.8%), a wider cell (where the site was the same) by 0.009 eV (0.7%), and more held layers by 0.03 eV (2.3%), where the percentages are of those energies' mean size.", "method": "Plane-wave PAW DFT in our DFT code. rev-vdW-DF2 made the structures and vibrations, from starts that learned potentials proposed, and r²SCAN+rVV10, optB88-vdW and RPBE are single points on those structures. optB88-vdW is close kin to rev-vdW-DF2, so their agreement shows little. RPBE has no dispersion, so it binds large fragments too weakly, to the slab and to each other. A star marks what is adsorbed. Energies are electronic, with no zero-point energy unless they say so. PET-MAD ran with D3 dispersion. The slab is Ni42Si48, with its lowest 51 atoms held, in a cell of 1.16 nm² by 25 Å, with a dipole correction. Its k-mesh is 2×2 shifted for structures and 3×3 shifted for energies, which are extrapolated from a Gaussian smearing of 0.2 eV. Each energy had a search for lower electronic states. rev-vdW-DF2's also tested for a magnet, and the other methods have spin only where it found one. In a bond or a structure the slab's atoms are marked (s) and the layer's (l), and z is from the slab's highest atom under the layer alone. Atoms count as bonded within 1.22 times the sum of their covalent radii plus 0.1 Å, and hollows of different stacking aren't told apart. Wavenumbers are with the slab held still, so by the reduced mass the stretch of a bond to one of its atoms is too low, by up to about half where that atom is much the lighter. The layer is held still too, so the stretch of a heavy atom's bond to one of its light atoms can be several times too low. The layer's copies are spectators, and whatever the equation names is added to them. Every structure has that same count, which stay whole on the slab but are arranged anew, and its energy is taken against the layer alone, as its own search arranged it, which needn't be the lowest way. What is added can squeeze the spectators into the rest of a small cell, which can cost more than on a wide face at this coverage. Only a metal atom that is added, bare or in a complex, may bond to spectators, and not if one of its ligands is their like. Any other bond to one counts as another species, and so as another step. Whether such a layer would form, or last at a process's temperature, isn't tested here. Each reactant and product is at its lowest found, in a cell of its own with the whole layer.", "the_layer_alone_in_rev-vdW-DF2": {"copies_by_their_bonds": {"O to 2 Si": 6, "O to 1 Ni and 2 Si": 2, "O to 2 Ni and 1 Si": 1}, "it_rebuilds_the_face": "It moves atoms of the slab by up to about 1.1 Å."}, "search": "The learned potential PET-MAD began 18 scans and 40 guesses with the bonds half made, tried tops in 112 further arrangements of the spectators, and refined the lowest. A further search put DFT's top on the clean face among the spectators.", "known_errors": ["Against 15 barriers of small molecules on Ru, Rh, Ir and NiAl, derived from measurements (three are those of functionals that match molecular beams, one of them RPBE), the mean absolute error was 0.41 eV (46% of the mean size) in rev-vdW-DF2, 0.50 (55%) in r²SCAN+rVV10, 0.35 (39%) in optB88-vdW and 0.16 (18%) in RPBE. On average rev-vdW-DF2 put the 7 from the gas 0.56 eV (77%) too low, the 5 splittings on the surface 0.29 eV (31%) too low and the 3 recombinations 0.28 eV (22%) too high. In rev-vdW-DF2, 29 differences between them of over 0.2 eV (0.87 on average) were 58% off, and 86% had the right sign. So rev-vdW-DF2 missed our pass mark (0.2 eV and 25%, with differences under 50% off and 85% right in sign). RPBE met it. Trends between faces are barely tested. No measured case had a halogen, a precursor or a large ligand, or was on Mo or a silicide.", "That check is of clean faces. Among spectators only two values were checked, water's binding among O on Ru and CO's barrier to burning among O on Rh (with 0.44 of a layer, against the measured 0.5), and the mean absolute error was 0.18 eV (20% of the mean size) in rev-vdW-DF2, 0.33 (37%) in r²SCAN+rVV10, 0.18 (21%) in optB88-vdW and 0.27 (30%) in RPBE. These are too few for a pass.", "A lower arrangement may exist. A fragment that is no step's reactant has seldom had such a start.", "Of 161 random states and tops on covered faces, a search twice as long from another seed found one lower by over 0.1 eV for 29 (18%), by 1.12 eV at most, and only a higher one for 25. It found one for 1 of the 2 that had none.", "In 14 random cases with no spin in the narrower cells, VASP's r²SCAN+rVV10 gave the saddles' heights over their two ends within 0.008 eV of this program's on average (1.0% of their mean size), and 0.04 eV at worst."], "outcome": "Its barrier is unknown, which doesn't show that the step is slow. DFT converged no saddle on the lowest proposed path, and gave no sound estimate of its top.", "reaction_energy_eV": {"clean": {"rev-vdW-DF2": -0.19, "r²SCAN+rVV10": -0.16, "optB88-vdW": -0.23, "RPBE": -0.16}}, "doubts": ["Some of these results are doubtful; see the notes after them."], "notes_on_the_results": {"doubts": ["SiOCH(CH2N(CH3)2)(CH3)*, with the layer, moves an atom of the slab by about 1.71 Å, so it doesn't simply lie on the face as that was cut.", "dmap*, with the layer, moves an atom of the slab by about 1.73 Å, so it doesn't simply lie on the face as that was cut.", "Si*, with the layer, moves an atom of the slab by about 1.65 Å, so it doesn't simply lie on the face as that was cut."]}, "run_times": ["a search for a fragment's layers with the learned potential PET-MAD (111 atoms): 2,216 s on 16 vCPUs (AMD EPYC).", "anneals by molecular dynamics, and relaxations with a learned potential, and not DFT (99 atoms): 103 s on one shared H100.", "relaxations with a learned potential, and not DFT (99 atoms): 2 s on one shared H100.", "rev-vdW-DF2 relaxation of a slab in our DFT code, 4 runs (99 atoms): 76 to 100 s each on 16 vCPUs (AMD EPYC).", "rev-vdW-DF2 single point on a slab in our DFT code, with a search for lower electronic states, 3 runs (99 atoms): 44 to 1,018 s each on 16 vCPUs (AMD EPYC, Intel Xeon).", "a search for a fragment's poses with the learned potential PET-MAD (110 atoms): 773 s on 16 vCPUs (Intel Xeon).", "a search for a step's saddles with the learned potential PET-MAD, 3 runs (110 to 119 atoms): 1,178 to 4,452 s each on 16 vCPUs (AMD EPYC, Intel Xeon).", "a search for a fragment's poses among spectators with the learned potential PET-MAD (119 atoms): 816 s on 16 vCPUs (AMD EPYC).", "rev-vdW-DF2 search for a saddle and its ends in our DFT code, with the learned potential PET-MAD choosing the steps, 3 runs (119 atoms): 1,544 to 4,539 s each on 16 vCPUs (AMD EPYC, Intel Xeon).", "r²SCAN+rVV10 single point on a slab in our DFT code, with a search for lower electronic states (99 atoms): 247 s on 16 vCPUs (AMD EPYC).", "optB88-vdW single point on a slab in our DFT code, with a search for lower electronic states (99 atoms): 195 s on 16 vCPUs (Intel Xeon).", "RPBE single point on a slab in our DFT code, with a search for lower electronic states (99 atoms): 128 s on 16 vCPUs (Intel Xeon).", "rev-vdW-DF2 relaxation of a held top in our DFT code, with the learned potential PET-MAD choosing the steps, 2 runs (119 atoms): 181 to 242 s each on 16 vCPUs (AMD EPYC)."]}